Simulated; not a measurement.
{"formula": "HgGe2Br4", "space_group": "Cm", "property": "electric field gradients and quadrupole couplings", "method": {"name": "r²SCAN+rVV10", "program": "dft", "known_error": "These runs use's own PAW data, which differ from the ground state's."}, "notes": ["The gradients are for atoms at rest. Vzz is the tensor's principal value of largest size. A coupling is the size of eQVzz/h, for the isotope's tabulated quadrupole moment Q (Stone, IAEA, INDC(NDS)-0833, 2021). A site's number counts its element's sites in the structure's order.", "Spin–orbit coupling is left out, which can move the gradients at and beside Hg. In our tests it moved some heavy elements' by next to nothing, and Bi's in Bi₂Se₃ by over half.", "We haven't compared a gradient at Hg with measurement, so the known error doesn't cover it.", "The remaining notes are on the crystal's structure and ground state.", "The gap of a halide in r²SCAN+rVV10 is typically 25 to 35% too narrow, by our tests."], "caution": "The crystal's structure or ground state is in some doubt; see the notes after the results.", "structure": {"cell": {"a": 10.394, "b": 7.746, "c": 6.147, "beta": 115.89}, "sites": [["Hg", "2a", 0, 0, 0], ["Ge", "4b", 0.1107, 0.247, 0.8017], ["Br", "2a", 0.1863, 0, 0.5992], ["Br", "2a", 0.6913, 0, 0.5568], ["Br", "4b", 0.3364, 0.2474, 0.1663]], "relaxed_in": "r²SCAN+rVV10", "starting_structure": "a calculated one from the Alexandria database"}, "values": {"sites": {"Hg": {"Vzz_1e21_V_per_m2": -8.73, "asymmetry": 0.8, "Vzz_axis": "at 46° to its shortest bond (to Ge)", "isotope": "201Hg", "quadrupole_coupling_size_MHz": 81.7, "highest_NQR_line_MHz": 45.0}, "Ge": {"Vzz_1e21_V_per_m2": 8.54, "asymmetry": 0.64, "isotope": "73Ge", "quadrupole_coupling_size_MHz": 40.5, "highest_NQR_line_MHz": 6.52}, "Br1": {"Vzz_1e21_V_per_m2": -29.2, "asymmetry": 0.41, "isotope": "79Br", "quadrupole_coupling_size_MHz": 218, "highest_NQR_line_MHz": 112}, "Br2": {"Vzz_1e21_V_per_m2": -15.5, "asymmetry": 0.19, "isotope": "79Br", "quadrupole_coupling_size_MHz": 116, "highest_NQR_line_MHz": 58.2}, "Br3": {"Vzz_1e21_V_per_m2": 32.6, "asymmetry": 0.43, "isotope": "79Br", "quadrupole_coupling_size_MHz": 243, "highest_NQR_line_MHz": 125}}}, "ground_state": {"method": "r²SCAN+rVV10", "program": "dft", "energy_above_hull_meV_per_atom": 107, "magnetic_order": "none"}, "notes_on_the_results": {"notes": ["The remaining notes are on the crystal's structure and ground state.", "The crystal's relaxation moved far from the starting structure."]}, "run_times": {"this_property": ["r²SCAN+rVV10 single point with electric field gradients (7 atoms, 175 k-points): 14 s on 4 vCPUs (Intel Xeon)."]}}